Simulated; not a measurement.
{"formula": "NaBeInF4", "space_group": "P2_1/m", "property": "refractive index and optical absorption", "method": {"name": "r²SCAN+rVV10 by independent particles, moved to HSE06's gap, without excitons, local fields, phonons or spin–orbit coupling", "program": "dft", "known_error": "In our tests on 54 crystals with direct gaps over 1.2 eV, it missed the refractive index measured below the gap by 3% on average, while Abbe numbers were about a quarter too high, and absorption near the edge was often only half the measured."}, "notes": ["Local fields would lower the index and the absorption most for light polarised perpendicular to its layers. In our tests on four layered semiconductors, that index less the one within the layers was 0.2 to 0.6 too high, so a large birefringence may be half the real one, and a small one many times too small or of the wrong sign.", "The onsets share the error of HSE06's gap. In our tests on 31 oxides and halides of Zn, Cd, Ga, In, Ge, Sn or Sb, HSE06's gap was nearly always narrower than the measured one, by 0.55 eV on average.", "Coordinates of k are in the reciprocal axes of the conventional cell.", "The remaining notes are on the crystal's structure and ground state.", "The gap of a halide in r²SCAN+rVV10 is typically 25 to 35% too narrow, by our tests."], "structure": {"cell": {"a": 5.068, "b": 5.25, "c": 7.618, "beta": 100.21}, "sites": [["Na", "2e", 0.2102, 0.25, 0.474], ["Be", "2e", 0.6812, 0.25, 0.3275], ["In", "2e", 0.8596, 0.25, 0.8557], ["F", "2e", 0.3959, 0.25, 0.2267], ["F", "2e", 0.6646, 0.25, 0.5362], ["F", "4f", 0.1473, 0.513, 0.6975]], "relaxed_in": "r²SCAN+rVV10", "starting_structure": "a calculated one from the Alexandria database"}, "values": {"refractive_index_at_long_wavelengths": 1.7, "electronic_permittivity": 2.88, "refractive_index_at_589_nm": 1.76, "refractive_index_at_589_nm_by_polarisation": {"at 38° from c": 1.64, "at 48° from a": 1.77, "along b": 1.87}, "birefringence_at_long_wavelengths": 0.165, "birefringence_at_589_nm": 0.225, "abbe_number": 14, "onset_of_direct_absorption_at_1_per_μm_eV": 4.25, "onset_above_band_gap_eV": 0.37, "onset_of_direct_absorption_at_10_per_μm_eV": 4.26, "direct_absorption_at_589_nm_per_μm": 0, "efficiency_of_an_ideal_solar_cell_0.5_μm_thick_by_direct_absorption_percent": 0.0}, "ground_state": {"method": "r²SCAN+rVV10", "program": "dft", "energy_above_hull_meV_per_atom": 45, "magnetic_order": "none"}, "notes_on_the_results": {"notes": ["Every transition is moved up by 0.57 eV, which makes the least direct gap 4.25 eV, as in HSE06. The band gap in HSE06 is 3.88 eV, and without phonons nothing is absorbed between the two.", "The transition across r²SCAN+rVV10's least direct gap, at a point near k = (0.49, 0.23, −0.11), is allowed: its Kane energy 2|p|²/m is 1.85 eV, as a mean over polarisations.", "Some polarisation reaches 1 per μm at 4.25 eV, and at 4.41 eV all of them do, a spread of 0.15 eV. The first polarisation lies along b and the last at 20° from c, 90° apart.", "Up to 11 eV, the mean ε₂, smoothed by 0.1 eV, has peaks of 4.7 at 4.5 eV, 5.6 at 5.1 eV, 3.7 at 7.0 eV and 1.4 at 8.7 eV."]}, "run_times": {"this_property": ["HSE06 single point with band energies (14 atoms, 24 k-points, bands at 7 k-points): 16 s on 16 vCPUs (Intel Xeon).", "r²SCAN+rVV10 single point with independent-particle optics (14 atoms, 90 k-points, 45-point k-mesh for the optics, 95 bands, k·p interpolation between the k-points): 49 s on 4 vCPUs (Intel Xeon).", "r²SCAN+rVV10 single point with independent-particle optics (14 atoms, 90 k-points, 1 k-point for the optics, 25 empty bands): 40 s on 4 vCPUs (Intel Xeon).", "Together these used 10 vCPU-minutes."]}}